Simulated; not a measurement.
{"formula": "CaBiTaO5", "space_group": "Pbca", "property": "spin–orbit splittings at the band edges", "method": {"name": "r²SCAN with spin–orbit coupling", "program": "dft", "known_error": "In our tests on 11 semiconductors with no atom heavier than tellurium, r²SCAN's split-off energies were typically 5% under the measured ones (in Carrier and Wei, arXiv:cond-mat/0403409), while its gaps are usually too narrow, and its spin splittings have had only one test against measurement (Sakano et al., arXiv:1205.3005)."}, "notes": ["The bands, and so the gap, were made self-consistent with spin–orbit coupling, with no atom moved.", "The crystal has an inversion, which with time reversal keeps every level twofold, so no band's spins are split.", "Coordinates of k are in the reciprocal axes of the conventional cell.", "The remaining notes are on the crystal's structure and ground state.", "With spin–orbit coupling a gap in r²SCAN is usually too narrow, so it needn't be nearer the real one than the gap without."], "caution": "The crystal's structure or ground state is in some doubt; see the notes after the results.", "structure": {"cell": {"a": 5.482, "b": 16.082, "c": 10.413}, "sites": [["Ca", "8c", 0.0257, 0.069, 0.1342], ["Bi", "8c", 0.0431, 0.7434, 0.145], ["Ta", "8c", 0.0313, 0.5748, 0.8825], ["O", "8c", 0.0911, 0.1758, 0.6918], ["O", "8c", 0.222, 0.6387, -0.0047], ["O", "8c", 0.2158, 0.031, 0.5084], ["O", "8c", 0.2534, 0.5232, 0.7646], ["O", "8c", 0.2461, 0.6683, 0.2761]], "relaxed_in": "r²SCAN", "starting_structure": "a calculated one from the Alexandria database"}, "values": {"r²SCAN_gap_without_the_coupling_eV": 3.58, "r²SCAN_gap_with_the_coupling_eV": 3.27, "valence_top_at": "near k = (0.29, 0, 0)", "conduction_bottom_at": "Γ", "valence_spin_splitting_meV": 0, "valence_spin_splitting_coefficient_α_eV_Å": 0, "conduction_spin_splitting_meV": 0, "conduction_spin_splitting_coefficient_α_eV_Å": 0}, "ground_state": {"method": "r²SCAN", "program": "dft", "energy_above_hull_meV_per_atom": 30, "magnetic_order": "none"}, "notes_on_the_results": {"notes": ["Without the coupling, neither edge is a threefold level that lies clear of the other bands, so no split-off energy is given.", "The remaining notes are on the crystal's structure and ground state.", "The ground state's band edges weren't searched for again with spin–orbit coupling, so its gap with that may be too wide.", "Without spin–orbit coupling, a wide gap in r²SCAN of an oxide of Bi is typically within about 10% of the measured edge of absorption."]}, "run_times": {"this_property": ["r²SCAN+SOC single point with band energies (64 atoms, 12 k-points, with a search for the band edges over many further k-points): 89 s on 16 vCPUs (Intel Xeon)."]}}